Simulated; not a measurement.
{"subject": "Segregation of Cl in place of Al to the (211) twin boundary of CuAl2 (θ phase)", "series": ["Guests in place of Al at the (211) twin boundary of CuAl2 (θ phase), in which the guest changes", "Cl in place of Al at the grain boundaries of CuAl2 (θ phase), in which the boundary changes"], "method": "Plane-wave PAW r²SCAN, at a cutoff of 450 eV, with no spin–orbit coupling, zero-point energy or entropy. The periodic cell has 144 sites and one guest for every 0.74 nm² of the boundary, 8.4 Å from its images. Its size is fixed, and its second boundary, whose atoms are held, is 14.1 Å away. The learned potential PET-MAD proposed forms at the boundary from 71 starts. r²SCAN relaxed 6 of those forms, mostly the likeliest to be lowest. The perfect crystal, in a cell of 96 sites, was searched likewise. Throughout, the perfect crystal included, the guest replaces one Al atom. It may prefer another sort of site, which isn't compared here. A guest beside a vacancy wasn't tried, and a large one may lie lower there. Relaxations ran to 0.015 eV/Å, looser than the program's default, on 5 k-points with a Gaussian smearing of 0.25 eV. Each energy is a single point on 27 k-points, at a smearing of 0.15 eV, with a search for lower electronic states, extrapolated to no smearing. In those the program solves a few k-points and interpolates to the rest, which isn't its default, and the search's trials take a coarser mesh. The other cells' meshes are about as dense. The other methods are such single points on r²SCAN's lowest structures, scaled to their own volume of CuAl2: PBEsol (390 eV, lengths × 1.0011) and RPBE (390 eV, lengths × 1.0199). Neighbours are an element's atoms up to 1.25 times as far as its nearest. A Bader charge is left out where the program warned that the basins are ill-defined. A segregation energy is a form's energy less that of the guest's lowest form in the perfect crystal, so a negative one means that the boundary binds it. Whether the guest would dissolve or precipitate isn't tested.", "known_errors": "In our tests on 6 cases in conducting compounds, twice the area moved the lowest segregation energy by 0.03 eV on average (3% of the mean size, and at most 0.05 eV), and the change in the work of separation by 0.02 eV on average (2% of the mean size, and at most 0.03 eV). Harder searches on other potentials found a form over 0.05 eV lower, in the bulk or at the boundary, in 1 of 20 random cases, and on the faces in 1 of 20. The wider cells were of NiAl, RuAl and TiN, the searches were in those, ZrN and TaN, and neither had a silicide or an antisite.", "lab_check": "Too few measurements could be compared to pass or fail our segregation energies in conducting compounds. Against the only one, a loosely measured free energy in NiAl, r²SCAN bound the guest too strongly, by 438% of the measured size.", "clean_boundary": {"method": "r²SCAN", "crystal": "θ phase", "disorientation_deg": 68.16, "energy_J_m2": 0.283, "excess_volume_A": -0.0, "work_of_separation_J_m2": 2.2, "roomiest_hole_radius_A": 2.11, "roomiest_hole_radius_in_the_bulk_A": 1.85, "repeat_in_coincidence_cells": 1, "found_by": "A search of 873 trials on interatomic potentials, ranked by the learned PET-MAD, varied the grains' slide, the boundary's number of atoms and its repeat, at the crystal's composition. r²SCAN relaxed the lowest candidates, and this is the lowest of those that ended soundly, or the simplest that ties with it."}, "in_the_perfect_crystal": [{"form": "in place of Al", "r²SCAN": {"site_without_the_guest": {"neighbours": "4 Cu at a mean 2.56 Å and 11 Al at a mean 3.04 Å", "Voronoi_volume_A3": 15.6}, "guest_off_that_site_A": 1.29, "guest_to_neighbours_A": {"Al": [2.39, 2.39, 2.43, 2.99], "Cu": [2.83, 2.83, 3.42, 3.42, 3.48, 3.48]}, "guest_Voronoi_volume_A3": 18.1, "largest_move_of_the_host_A": 0.47}}], "at_the_boundary": [{"form": "in place of Al, 0.6 Å from the plane (the roomiest site)", "such_places_per_nm2": 2.71, "r²SCAN": {"site_without_the_guest": {"neighbours": "3 Cu at a mean 2.57 Å and 10 Al at a mean 3.00 Å", "Voronoi_volume_A3": 16.5}, "guest_off_that_site_A": 1.08, "guest_to_neighbours_A": {"Al": [2.33, 2.36, 2.72], "Cu": [3.12, 3.17, 3.45, 3.47, 3.52, 3.65, 3.83, 3.89]}, "guest_Voronoi_volume_A3": 18.6, "largest_move_of_the_host_A": 0.38, "guest_Bader_charge_e": -1.06, "segregation_energy_eV": -0.69}}, {"form": "in place of Al, 0.5 Å from the plane", "such_places_per_nm2": 2.71, "r²SCAN": {"site_without_the_guest": {"neighbours": "4 Cu at a mean 2.59 Å and 9 Al at a mean 2.95 Å", "Voronoi_volume_A3": 15.4}, "guest_off_that_site_A": 1.21, "guest_to_neighbours_A": {"Al": [2.27, 2.3], "Cu": [3.04, 3.15, 3.29, 3.37, 3.65, 3.7, 3.74]}, "guest_Voronoi_volume_A3": 18.6, "largest_move_of_the_host_A": 0.58, "segregation_energy_eV": -0.67}}, {"form": "in place of Al, on the plane", "such_places_per_nm2": 2.71, "r²SCAN": {"site_without_the_guest": {"neighbours": "4 Cu at a mean 2.52 Å and 10 Al at a mean 3.02 Å", "Voronoi_volume_A3": 15.5}, "guest_off_that_site_A": 1.38, "guest_to_neighbours_A": {"Al": [2.27, 2.33, 2.51], "Cu": [2.99, 3.1, 3.37, 3.48, 3.5, 3.5, 3.65]}, "guest_Voronoi_volume_A3": 18.6, "largest_move_of_the_host_A": 0.6, "segregation_energy_eV": -0.38}}, {"form": "in place of Al, 1.0 Å from the plane", "such_places_per_nm2": 2.71, "r²SCAN": {"site_without_the_guest": {"neighbours": "4 Cu at a mean 2.63 Å and 10 Al at a mean 2.96 Å", "Voronoi_volume_A3": 15.4}, "guest_off_that_site_A": 1.05, "guest_to_neighbours_A": {"Al": [2.35, 2.45], "Cu": [2.36, 2.57, 2.85]}, "guest_Voronoi_volume_A3": 17.6, "largest_move_of_the_host_A": 0.5, "segregation_energy_eV": -0.38}}, {"form": "in place of Al, 1.0 Å from the plane", "such_places_per_nm2": 2.71, "r²SCAN": {"site_without_the_guest": {"neighbours": "3 Cu at a mean 2.50 Å and 10 Al at a mean 3.01 Å", "Voronoi_volume_A3": 16.0}, "guest_off_that_site_A": 0.52, "guest_to_neighbours_A": {"Cu": [2.42, 2.48, 3.02], "Al": [2.42, 2.9, 2.99, 3.02]}, "guest_Voronoi_volume_A3": 17.1, "largest_move_of_the_host_A": 0.28, "segregation_energy_eV": -0.21}}, {"form": "in place of Al, 0.8 Å from the plane (the tightest site)", "such_places_per_nm2": 2.71, "r²SCAN": {"site_without_the_guest": {"neighbours": "3 Cu at a mean 2.49 Å and 10 Al at a mean 2.94 Å", "Voronoi_volume_A3": 15.2}, "guest_off_that_site_A": 0.88, "guest_to_neighbours_A": {"Al": [2.32, 2.33, 2.87, 2.88], "Cu": [2.79, 3.09, 3.11, 3.33]}, "guest_Voronoi_volume_A3": 17.5, "largest_move_of_the_host_A": 0.41, "guest_Bader_charge_e": -1.05, "segregation_energy_eV": -0.17}}], "lowest_form": {"segregation_energy_eV": {"r²SCAN": -0.69, "PBEsol": -0.79, "RPBE": -0.69}, "agreement": "The methods agree on the sign. In r²SCAN, PBEsol and RPBE the boundary binds the guest. They span 0.10 eV, or 13% of the largest."}, "cohesion": {"method": "The cell is parted at the weakest cut that was found for the clean boundary (others may be as weak) by 13 Å of vacuum, with a dipole correction, and relaxed. The change in the work of separation is the guest's energy on the faces less that in its lowest form at the boundary (Rice and Wang's measure), so a positive one strengthens it and a negative one embrittles it. This is ideal brittle parting, with no plasticity, and it matters only as far as the guest gathers there. r²SCAN relaxed 5 of the potential's forms on the faces.", "lab_check": "Too few measurements could be compared to pass or fail our changes to cohesion in conducting compounds. r²SCAN had the right sign for 0 of 2 guests that mechanical tests find to strengthen NiAl's boundaries, or for 2 of 2 with the guest left where the cut finds it. No other compound was checked.", "with_the_guest_in_its_lowest_form_on_or_just_under_either_face": {"form": "1.1 Å beyond the outermost plane of a face that ends in Al and Cu, with one Al site left empty 2.2 Å away", "r²SCAN": {"site_without_the_guest": {"neighbours": "2 Cu at a mean 2.51 Å and 6 Al at a mean 2.84 Å"}, "guest_off_that_site_A": 2.22, "guest_to_neighbours_A": {"Al": [2.36, 2.37]}, "largest_move_of_the_host_A": 0.26, "guest_Bader_charge_e": -0.91, "change_in_work_function_eV": 0.17, "segregation_energy_eV": -3.27}, "change_in_work_of_separation_eV_per_guest": {"r²SCAN": -2.58, "PBEsol": -2.32, "RPBE": -2.42}, "at_this_coverage": {"r²SCAN": {"J_m2": -0.56, "percent_of_the_clean_work": -25.5}}, "agreement": "The methods agree on the sign. In r²SCAN, PBEsol and RPBE it lowers the work of separation of the boundary. They span 0.26 eV, or 10% of the largest."}, "with_the_guest_left_where_that_cut_finds_it": {"form": "1.7 Å beyond the outermost plane of a face that ends in Al and Cu, with one Al site left empty on the other face", "r²SCAN": {"site_without_the_guest": {"neighbours": "2 Cu at a mean 2.51 Å and 6 Al at a mean 2.84 Å"}, "guest_to_neighbours_A": {"Al": [2.37, 2.47]}, "largest_move_of_the_host_A": 0.38, "guest_Bader_charge_e": -0.9, "change_in_work_function_eV": 0.23, "segregation_energy_eV": -3.13}, "change_in_work_of_separation_eV_per_guest": {"r²SCAN": -2.44, "PBEsol": -2.22, "RPBE": -2.3}, "at_this_coverage": {"r²SCAN": {"J_m2": -0.53, "percent_of_the_clean_work": -24.1}}, "agreement": "The methods agree on the sign. In r²SCAN, PBEsol and RPBE it lowers the work of this parting, which isn't the easiest. They span 0.22 eV, or 9% of the largest."}}, "structure": {"about": "The lowest form at the boundary, relaxed in r²SCAN, in Å, from the guest outwards. The boundary is normal to z.", "cell": [[6.84, -4.802, 0.0], [1.689, 9.603, 0.0], [0.0, 0.0, 28.107]], "atoms": "Cl 0.00 0.00 0.00; Al -1.11 -2.05 0.07; Al -0.82 -0.12 2.21; Al -2.45 0.96 -0.68; Al 0.00 3.02 -0.16; Al 1.80 1.84 1.75; Al 2.25 -2.10 -0.49; Cu 3.10 0.28 0.23; Cu -0.85 1.98 -2.32; Al -1.65 -0.41 -2.95; Al 0.73 -1.98 -2.73; Cu -0.56 2.34 2.48; Cu -3.01 -1.02 1.38; Al 2.40 -0.85 2.36; Cu 0.66 0.49 -3.42; Al 0.88 -3.03 1.66; Cu -3.20 -1.37 -1.11; Al 2.92 0.17 -2.35; Cu -1.46 -2.49 2.52; Cu 0.86 0.77 3.72; Al -3.03 1.45 2.04; Cu -1.63 -2.86 -2.19; Al 3.06 2.67 -0.45; Al 1.52 2.76 -2.73; Cu -2.32 3.44 -1.12; Al -0.12 -4.43 -0.79; Cu -2.06 3.78 1.35; Al 0.06 -1.57 4.39; Al -1.46 1.17 4.68; Al -2.98 -0.97 3.94; Cu 2.17 -4.55 0.16; Al 0.26 4.68 1.91; Al -3.17 2.33 -3.23; Cu 2.18 -0.95 -4.57; Al -0.81 2.04 -4.82; Al -0.83 4.43 -2.94; Cu 2.39 -0.69 4.89; Cu -0.16 -4.34 -3.35; Cu 0.02 -4.03 3.73; Al 0.87 3.26 4.36; Al -0.17 -0.65 -5.52; Al 3.18 1.64 4.32; Al 2.18 -4.62 -2.44; Al -4.01 -2.54 -3.18; Al -1.64 -2.79 -4.76; Al 2.37 -3.16 4.28; Al 2.18 1.51 -5.20; Al -2.11 3.80 3.90; Al -1.47 5.68 -0.53; Al -3.17 -0.10 -5.12; Al 1.35 -3.30 -5.15; Al 1.54 -5.61 2.38; Al -2.31 -3.67 4.66; Al 0.87 0.84 6.26; Al -1.47 -1.29 6.58; Al -2.16 6.22 2.12; Al 0.70 4.16 -5.51; Cu -3.16 2.38 -5.76; Cu -1.66 0.91 -6.92; Cu -2.96 2.66 6.06; Al -2.33 4.70 -5.12; Cu -3.99 -2.43 -5.72; Al 1.52 -1.83 7.00; Al 0.03 -3.96 6.27; Cu -1.48 1.18 7.21; Cu -3.81 -2.15 6.05; Al -0.63 3.51 6.58; Cu 1.34 -5.79 -4.55; Al 2.20 -0.88 -7.11; Cu 1.53 -5.48 4.91; Al 0.70 1.78 -7.42; Al 3.86 0.32 6.71; Al 2.35 2.96 7.00; Al -0.13 -3.03 -7.38; Al -2.49 -1.42 -7.52; Cu -0.15 -0.57 -8.06; Cu 0.02 -0.29 8.38; Cu -2.32 -3.62 7.20; Al -1.63 3.39 -7.52; Al 3.01 -4.47 6.71; Al 3.70 1.25 -7.84; Cu -0.80 5.72 -6.90; Al 2.85 -3.56 -7.85; Cu 0.70 4.25 -8.06; Al 1.36 -5.68 -7.10; Al 2.35 0.57 8.93; Al 0.03 2.18 8.99; Al -0.82 -2.62 8.99; Al -2.97 2.73 8.61; Cu 1.37 -2.01 -9.21; Cu 0.85 4.51 8.37; Al -2.33 0.06 9.33; Al -3.82 -2.07 8.60; Al -1.64 0.95 -9.45; Cu 1.52 -1.76 9.54; Cu 2.22 2.79 -9.21; Al 1.42 0.46 -9.77; Al 1.51 -4.23 8.93; Cu 2.36 3.04 9.54; Al -0.98 -1.71 -10.19; Al -3.96 -1.15 -9.75; Al -1.49 4.86 9.33; Al -0.13 3.09 -10.18; Al 0.58 -4.34 -9.77; Al -3.12 3.65 -9.74; Al 0.01 -0.24 10.90; Al -0.79 5.75 -9.44; Cu 3.74 1.34 -10.39; Cu 2.90 -3.46 -10.39; Cu 3.84 1.60 10.74; Al -1.51 2.47 11.17; Cu 2.99 -3.21 10.74; Al -2.35 -2.33 11.17; Al 2.96 -0.73 11.39; Al 0.86 4.56 10.90; Cu -2.47 -0.20 -11.62; Al 1.51 1.86 11.65; Al -0.04 0.68 -11.95; Al 1.38 -1.87 -11.74; Al 0.66 -2.94 11.65; Cu -2.34 0.15 11.87; Al 2.22 2.93 -11.74; Al -2.43 2.23 -12.12; Cu -1.63 4.60 -11.62; Al -0.88 -4.12 -11.95; Al 2.88 0.30 -12.42; Al -3.28 -2.57 -12.12; Al 2.12 -5.54 11.39; Cu -0.96 -1.67 -12.73; Cu -1.50 4.95 11.87; Cu -0.83 -1.41 12.93; Cu -0.11 3.13 -12.73; Cu 0.01 3.39 12.93; Al 2.04 -4.50 -12.42; Al -0.87 1.14 13.59; Al 1.40 -0.67 13.65; Al 3.85 1.72 13.31; Al 3.01 -3.08 13.31; Cu 1.51 1.76 -13.90; Al -1.71 -3.67 13.59; Cu 0.67 -3.04 -13.90; Al -3.08 -0.93 13.94; Al -2.24 3.87 13.94; Al 0.56 -5.47 13.65"}, "run_times": ["relaxations with the learned potential PET-MAD, which propose the guest's sites, 3 runs (96 to 144 atoms): 79 to 303 s each on 16 vCPUs (AMD EPYC, Intel Xeon).", "r²SCAN relaxation, 33 runs (96 to 144 atoms): 84 to 1,144 s each on 8 vCPUs (AMD EPYC, Intel Xeon).", "r²SCAN single point, with a search for lower electronic states, in the DFT code, 2 runs (96 atoms): 375 to 534 s each on 8 vCPUs (AMD EPYC, Intel Xeon).", "PBEsol stresses of the perfect crystal, for its lattice, in the DFT code (6 atoms): 51 s on 16 vCPUs (AMD EPYC).", "PBEsol single point, with a search for lower electronic states, in the DFT code, 2 runs (96 atoms): 126 to 161 s each on 8 vCPUs (AMD EPYC).", "RPBE stresses of the perfect crystal, for its lattice, in the DFT code (6 atoms): 49 s on 16 vCPUs (AMD EPYC).", "RPBE single point, with a search for lower electronic states, in the DFT code, 2 runs (96 atoms): 129 to 208 s each on 8 vCPUs (AMD EPYC).", "r²SCAN single point, with a search for lower electronic states, in the DFT code, 2 runs (144 atoms): 36 to 49 s each on one H100.", "r²SCAN single point, with a search for lower electronic states, in the DFT code, 6 runs (144 atoms): 480 to 704 s each on 16 vCPUs (AMD EPYC, Intel Xeon).", "PBEsol single point, with a search for lower electronic states, in the DFT code, 2 runs (144 atoms): 252 to 260 s each on 16 vCPUs (AMD EPYC).", "RPBE single point, with a search for lower electronic states, in the DFT code, 2 runs (144 atoms): 260 to 371 s each on 16 vCPUs (AMD EPYC, Intel Xeon).", "r²SCAN single point, with a search for lower electronic states, in the DFT code, 2 runs (144 atoms): 44 to 45 s each on one H200.", "PBEsol single point, with a search for lower electronic states, in the DFT code, 2 runs (144 atoms): 23 s each on one H200.", "RPBE single point, with a search for lower electronic states, in the DFT code, 2 runs (144 atoms): 22 to 28 s each on one H200.", "PBEsol single point, with a search for lower electronic states, in the DFT code (144 atoms): 25 s on one H100.", "RPBE single point, with a search for lower electronic states, in the DFT code (144 atoms): 24 s on one H100."]}